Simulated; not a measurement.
{"formula": "LiMgPO4", "space_group": "Pnma", "property": "refractive index and optical absorption", "method": {"name": "r²SCAN by independent particles, moved to HSE06's gap, without excitons, local fields, phonons or spin–orbit coupling", "program": "dft", "known_error": "In our tests on 54 crystals with direct gaps over 1.2 eV, it missed the refractive index measured below the gap by 3% on average, while Abbe numbers were about a quarter too high, and absorption near the edge was often only half the measured."}, "notes": ["The onsets share the error of HSE06's gap. In our tests on 19 crystals other than halides to which it gave over 6 eV, HSE06 missed the measured gap, mostly an edge of absorption, by 0.65 eV on average, and was usually too narrow.", "The remaining notes are on the crystal's structure and ground state.", "The gap in r²SCAN is typically 20 to 30% too narrow, by our tests."], "structure": {"cell": {"a": 10.118, "b": 5.891, "c": 4.679}, "sites": [["Li", "4a", 0, 0, 0], ["Mg", "4c", 0.2226, 0.25, 0.4821], ["P", "4c", 0.4057, 0.25, 0.9165], ["O", "4c", 0.0478, 0.25, 0.7012], ["O", "4c", 0.3996, 0.25, 0.242], ["O", "8d", 0.1658, 0.5432, 0.2791]], "relaxed_in": "r²SCAN", "starting_structure": "a measured one from the Crystallography Open Database"}, "values": {"refractive_index_at_long_wavelengths": 1.6, "electronic_permittivity": 2.56, "refractive_index_at_589_nm": 1.61, "refractive_index_at_589_nm_by_polarisation": {"along a": 1.61, "along b": 1.6, "along c": 1.63}, "birefringence_at_long_wavelengths": 0.023, "birefringence_at_589_nm": 0.023, "abbe_number": 89, "onset_of_direct_absorption_at_1_per_μm_eV": 8.51, "onset_above_band_gap_eV": 0.91, "onset_of_direct_absorption_at_10_per_μm_eV": 9.18, "direct_absorption_at_589_nm_per_μm": 0, "efficiency_of_an_ideal_solar_cell_0.5_μm_thick_by_direct_absorption_percent": 0.0}, "ground_state": {"method": "r²SCAN", "program": "dft", "energy_above_hull_meV_per_atom": 0, "magnetic_order": "none"}, "notes_on_the_results": {"notes": ["Every transition is moved up by 1.12 eV, which makes the least direct gap 7.60 eV, as in HSE06. That is also its band gap.", "The transition across r²SCAN's least direct gap, at Γ, is forbidden or nearly so: its Kane energy 2|p|²/m is under 0.01 eV. The first transition at that point whose mean Kane energy is 1 eV or more lies 1.16 eV higher.", "Direct absorption that is under 1 per μm, but can still matter in a thick piece, begins at the least direct gap of 7.60 eV.", "Some polarisation reaches 1 per μm at 8.26 eV, and at 8.77 eV all of them do, a spread of 0.50 eV. By axis, it is first reached at 8.67 eV along a, 8.26 eV along b and 8.77 eV along c.", "Up to 15 eV, the mean ε₂, smoothed, has a peak of 3.3 at 12.5 eV."]}, "run_times": {"this_property": ["HSE06 single point with band energies (28 atoms, 16 k-points, bands at 3 k-points): 19 s on 16 vCPUs (AMD EPYC).", "r²SCAN single point with independent-particle optics, 2 runs (28 atoms, 72 k-points): 24 s (1 k-point for the optics, 50 empty bands) and 5.8 min (73 empty bands) on 4 vCPUs (AMD EPYC).", "Together these used 30 vCPU-minutes."]}}